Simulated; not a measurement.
{"film": "amorphous In–Zn oxide (In:Zn = 1:5)", "defect": "an oxygen vacancy", "method": "Plane-wave PAW DFT in VASP 6.6.1, with the potentials In_d, Ga_d_GW, Zn, O and H, at 450 eV, in a periodic amorphous cell of about 72 metal atoms, made self-consistent at the one k-point (¼, ¼, ¼). Each run begins with a rough one in PBEsol, which in a charged cell gives a BRMIX warning, as it starts from neutral atoms. Every run is a single point at a structure that r²SCAN relaxed in our DFT code, in a cell that a learned potential had quenched. A defect's structure is a minimum from a search about one site. It needn't be the lowest there, nor its charge the stable one. The cell has one defect for about 100 O, and a uniform background cancels any charge. Its O are matched to the perfect film's by the least movement, which also names any vacant site, and a distance from the defect is from the nearest of that site and its H. r²SCAN and LAK are meta-GGAs, and HSE06 is a screened hybrid. A hyperfine coupling, as ESR or ENDOR sees it, is between the cell's one unpaired electron and a nucleus, with the atoms at rest, scalar relativity and no spin–orbit coupling. It has an isotropic (Fermi contact) part and a dipolar one, and its principal values include both. The core's polarisation is included for O, and left out for the metals. The nuclear g-factors are 5.586 for ¹H, −0.758 for ¹⁷O, 1.231 for ¹¹⁵In, 1.344 for ⁶⁹Ga and 0.350 for ⁶⁷Zn, from PySCF's table. An atom's spin is that within its own sphere, so the atoms' spins add up to less than one, and H's small sphere holds only about 37% of a neutral H atom's. The spread is the share of the atoms over which the spin lies, by the participation ratio of their spins' sizes. The pattern's standard deviation is that in field of all the ESR lines together, resolved splittings included, from the couplings of all the cell's In, Ga and H, taken as those isotopes, over all directions, at a g of 2 and in a much greater field. It isn't one line's width, and where one nucleus gives most of it, ESR may see separate lines. In, Ga and Zn count as bonded to O within 2.65, 2.35 and 2.5 Å, and to H within 2.45, 2.2 and 2.25, and H to O within 1.3.", "film's_making": "The film is modelled by 6 cubic, periodic and stoichiometric cells of 150 atoms, with no surface and no hydrogen of their own. A learned potential cooled each from a melt, at 30 K/ps from 1,900 to 700 K, at no pressure. Most compositions were cooled more slowly, but those like this one then tend to crystallise. 2 more of this film's cells were dropped for beginning to crystallise. r²SCAN relaxed the cells to zero pressure, though a cube keeps a shear stress of about 1 GPa, and aged them: it put a vacancy (neutral, and +2) or a proton at each O, or a hydride beside each metal atom, relaxed, undid that and relaxed again, and kept any form that was over 0.04 eV lower with no O–O or metal–metal bond. A wider search can still find lower ones. A sputtered or ALD film isn't made so, and its structure may differ.", "known_errors": "Such a form is almost never the stable one, and many sites have none. Of about 2,100, 99% lay over the mean of the two neighbouring charges in HSE06, and a neutral H atom by 1.7 to 3.2 eV. In eight small radicals in r²SCAN, each element's largest principal values were on average within 3% of those of PySCF with all electrons. In another, whose spin lies in a p orbital of O, r²SCAN's isotropic part there was 50% too large, and HSE06's 4%. At a Zn with spin in its d shell, the core's term that is left out can exceed the isotropic coupling. In six defects' cells in r²SCAN, four k-points moved the largest isotropic coupling by at most 3%, though in three the gap closed, so a larger cell, which wasn't tried, might not hold the electron so. LAK's and HSE06's values are at r²SCAN's structure, and would differ at their own. No second code has repeated a film.", "lab_check": "Against the largest principal values at ten nuclei, of interstitial Zn in ZnSe, H in CaF₂, muonium in MgO and the radicals ZnH, GaO and InO, HSE06's median miss was 5%, with eight within 30%, which passes our bars of 15% and three quarters. r²SCAN's was 5%, and LAK's 6%. But the only Ga and In among them, in GaO and InO, were 46 and 68% too small in HSE06, 30 and 44% in r²SCAN, and 10 and 12% in LAK. We found no measured coupling of a vacancy, or in a film.", "series": "Hyperfine couplings: oxygen vacancies in amorphous In–Zn oxide (In:Zn = 1:5)", "cell": {"name": "cell 1, site 141", "atoms_with_no_defect": "In12 Zn60 O78", "side_Å": 12.31, "film's_density_g/cm³": 5.92}, "charge": "+1", "metals_about_the_vacant_site_in_the_perfect_film": "In3", "atoms_within_4_Å_of_the_defect_or_described_below,_by_their_numbers_in_this_cell,_xyz_in_Å": "the vacant site: 0.00 0.00 0.00; In 2: -1.34 -1.19 0.82; In 10: 0.01 1.93 0.59; O 110: -1.89 0.97 0.67; In 7: 1.97 -0.67 0.84; O 72: 1.09 1.26 2.29; O 77: 2.81 1.13 0.06; O 102: 1.12 2.75 -0.96; O 140: -0.64 -1.10 2.87; O 112: 2.41 -1.85 -0.85; Zn 19: -0.64 0.12 -3.12; Zn 21: 2.27 1.33 -1.82; O 91: 1.36 0.09 -2.98; Zn 25: -2.79 1.37 -1.04; O 123: 1.40 -2.56 1.54; O 115: -3.08 -1.35 -0.55; O 132: -0.68 -1.87 -2.81; Zn 18: 0.02 0.46 3.76; In 6: 1.60 -2.14 -2.72; O 96: -2.12 1.28 -2.95; O 127: -0.95 3.51 1.46; Zn 55: -2.73 2.58 1.95", "about_this_form": ["A wider search in r²SCAN has since found a lower form at this site and charge.", "In r²SCAN this form's highest filled level lies over the conduction edge or within 0.6 eV of it, so in a larger cell the band may take its electrons."], "electrons": "one more than O²⁻, OH⁻, H⁻ and H₂ need", "spin's_spread": {"r²SCAN": 0.087, "LAK": 0.079, "HSE06": 0.067}, "atom_with_the_most_spin_in_its_sphere": {"r²SCAN": "In 2", "LAK": "In 2", "HSE06": "In 2"}, "nuclei,_which_are_any_H_and_the_atoms_with_the_most_spin_or_contact_density": [{"nucleus": "¹¹⁵In of atom 2", "neighbours": "O at 2.15, 2.16, 2.22 and 2.23 Å; nearest metal Zn at 2.93 Å", "from_the_defect_Å": 1.97, "in_the_perfect_film": "O at 2.08, 2.16, 2.17, 2.20 and 2.22 Å; nearest metal Zn at 2.84 Å", "moved_from_there_Å": 0.39, "spin_in_s,_p_and_d": {"r²SCAN": "0.074 0.053 0.005", "LAK": "0.081 0.061 0.003", "HSE06": "0.090 0.054 0.006"}, "isotropic_coupling_MHz": {"r²SCAN": 2264, "LAK": 2282, "HSE06": 2534}, "principal_values_MHz": {"r²SCAN": [2206, 2209, 2378], "LAK": [2217, 2219, 2410], "HSE06": [2470, 2472, 2661]}}, {"nucleus": "¹⁷O of atom 110", "neighbours_(and_how_many_O_each_metal_has)": "Zn at 1.97 Å (4 O), In at 2.13 Å (4 O), Zn at 2.23 Å (5 O), In at 2.23 Å (4 O)", "from_the_defect_Å": 2.23, "in_the_perfect_film": "Zn at 1.98 Å (4 O), Zn at 1.98 Å (5 O), Zn at 2.10 Å (4 O), In at 2.22 Å (5 O)", "moved_from_there_Å": 1.01, "spin_in_s,_p_and_d": {"r²SCAN": "0.007 0.057 0.000", "LAK": "0.007 0.062 0.000", "HSE06": "0.008 0.058 0.000"}, "isotropic_coupling_MHz": {"r²SCAN": -60.7, "LAK": -61.7, "HSE06": -67.7}, "principal_values_MHz": {"r²SCAN": [-48.8, -49.8, -83.5], "LAK": [-50.2, -50.9, -84.0], "HSE06": [-54.4, -55.9, -92.8]}}, {"nucleus": "¹⁷O of atom 123", "neighbours_(and_how_many_O_each_metal_has)": "Zn at 1.89 Å (4 O), Zn at 1.93 Å (4 O), In at 2.09 Å (5 O)", "from_the_defect_Å": 3.3, "in_the_perfect_film": "Zn at 1.88 Å (4 O), Zn at 1.92 Å (4 O), In at 2.09 Å (5 O)", "moved_from_there_Å": 0.06, "spin_in_s,_p_and_d": {"r²SCAN": "0.004 0.055 0.000", "LAK": "0.004 0.058 0.000", "HSE06": "0.004 0.057 0.000"}, "isotropic_coupling_MHz": {"r²SCAN": -33.6, "LAK": -36.8, "HSE06": -35.3}, "principal_values_MHz": {"r²SCAN": [-22.6, -22.9, -55.3], "LAK": [-26.0, -26.5, -57.9], "HSE06": [-23.2, -24.0, -58.7]}}, {"nucleus": "¹¹⁵In of atom 7", "neighbours": "O at 2.09, 2.10, 2.14, 2.20 and 2.57 Å; nearest metal Zn at 2.95 Å", "from_the_defect_Å": 2.24, "in_the_perfect_film": "O at 2.08, 2.09, 2.17, 2.18 and 2.25 Å; nearest metal Zn at 2.92 Å", "moved_from_there_Å": 0.18, "spin_in_s,_p_and_d": {"r²SCAN": "0.014 0.020 0.009", "LAK": "0.013 0.022 0.009", "HSE06": "0.018 0.022 0.010"}, "isotropic_coupling_MHz": {"r²SCAN": 421, "LAK": 372, "HSE06": 478}, "principal_values_MHz": {"r²SCAN": [391, 397, 476], "LAK": [338, 345, 434], "HSE06": [444, 450, 540]}}, {"nucleus": "¹¹⁵In of atom 10", "neighbours": "O at 2.04, 2.08, 2.12 and 2.13 Å; nearest metal Zn at 3.07 Å", "from_the_defect_Å": 2.02, "in_the_perfect_film": "O at 2.04, 2.09, 2.09, 2.10 and 2.60 Å; nearest metal Zn at 2.92 Å", "moved_from_there_Å": 0.31, "spin_in_s,_p_and_d": {"r²SCAN": "0.006 0.003 0.004", "LAK": "0.004 0.002 0.004", "HSE06": "0.007 0.004 0.004"}, "isotropic_coupling_MHz": {"r²SCAN": 192, "LAK": 130, "HSE06": 208}, "principal_values_MHz": {"r²SCAN": [182, 184, 211], "LAK": [118, 122, 151], "HSE06": [196, 199, 230]}}, {"nucleus": "⁶⁷Zn of atom 55", "neighbours": "O at 2.06, 2.07, 2.07, 2.11 and 2.23 Å; nearest metal Zn at 2.81 Å", "from_the_defect_Å": 4.23, "in_the_perfect_film": "O at 1.98, 2.05, 2.08, 2.09 and 2.21 Å; nearest metal Zn at 2.74 Å", "moved_from_there_Å": 0.07, "spin_in_s,_p_and_d": {"r²SCAN": "0.002 0.002 0.002", "LAK": "0.002 0.002 0.002", "HSE06": "0.002 0.002 0.001"}, "isotropic_coupling_MHz": {"r²SCAN": 9.2, "LAK": 7.8, "HSE06": 8.2}, "principal_values_MHz": {"r²SCAN": [8.4, 8.8, 10.3], "LAK": [7.1, 7.4, 9.0], "HSE06": [7.6, 7.8, 9.3]}}], "ESR_pattern's_standard_deviation_mT": {"whole": {"r²SCAN": 237.4, "LAK": 237.9, "HSE06": 265.7}, "without_the_nucleus_that_adds_most": {"r²SCAN": 47.9, "LAK": 40.8, "HSE06": 53.8}}, "run_times": ["r²SCAN single point with spin, and hyperfine couplings, in VASP (149 atoms): 1,581 s on 16 vCPUs (Intel Xeon).", "LAK single point with spin, and hyperfine couplings, in VASP (149 atoms): 1,894 s on 16 vCPUs (AMD EPYC).", "HSE06 single point with spin, and hyperfine couplings, in VASP (149 atoms): 3,053 s on 32 vCPUs (AMD EPYC)."]}